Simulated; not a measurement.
{"formula": "Ca2Mg3Rh", "space_group": "R-3m", "property": "plasma frequency and Fermi velocity", "method": {"name": "r²SCAN", "program": "The DFT code and BoltzTraP2 26.3.1", "known_error": "In our tests on 28 metals, its plasma frequencies missed the measured ones by 13% in the median and were mostly too high, most of all in the magnets Fe and FeSn, at 1.7 and 2.6 times the measured."}, "notes": ["BoltzTraP2 interpolated the bands from 1156 irreducible k-points. The sums over the Fermi surface are at 300 K, without spin–orbit coupling. The plasma frequency is Drude's, unscreened. All electrons are taken to have one mean free path λ, which isn't calculated. Correlations that make electrons heavier are left out.", "These are the figures of the magnetic order that is given, and can change much with that order.", "The remaining notes are on the crystal's structure and ground state.", "r²SCAN can give a metal moments that are too large, or that the real one lacks, and can choose the wrong order."], "caution": "The crystal's structure or ground state is in some doubt; see the notes after the results.", "structure": {"cell": {"a": 5.993, "c": 13.755}, "sites": [["Ca", "6c", 0, 0, 0.3721], ["Mg", "9d", 0.5, 0, 0.5], ["Rh", "3a", 0, 0, 0]], "relaxed_in": "r²SCAN", "starting_structure": "a calculated one from the Alexandria database"}, "values": {"plasma_frequency_eV": 3.17, "rms_fermi_velocity_1e5_m_per_s": 5.69, "resistivity_times_mean_free_path_1e-16_ohm_m2": 30.6, "lowest_plasma_frequency_eV": 3.01, "highest_plasma_frequency_eV": 3.24, "resistivity_times_mean_free_path_along_best_axis_1e-16_ohm_m2": 29.6, "resistivity_times_mean_free_path_along_worst_axis_1e-16_ohm_m2": 32.8, "spin_polarisation_of_current_percent": 76}, "ground_state": {"method": "r²SCAN", "program": "dft", "energy_above_hull_meV_per_atom": 98, "magnetic_order": "ferromagnetic"}, "notes_on_the_results": {"notes": ["The plasma frequency is 3.24 eV in the ab plane and 3.01 along c, with a root mean square of 3.17.", "The resistivity times λ is 29.6 × 10⁻¹⁶ Ω m² in the ab plane and 32.8 along c, with a harmonic mean of 30.6.", "The mean plasma frequency is 2.97 eV for the majority spin and 1.11 eV for the minority spin, which add in squares. In these sums the two spins have 0.20 and 0.09 states per eV and atom, with root-mean-square velocities of 6.40 and 3.60 × 10⁵ m/s. With one relaxation time, the current's spin polarisation is 76%, in favour of the majority spin.", "The remaining notes are on the crystal's structure and ground state.", "The ground state leaves out spin–orbit coupling, which is strong on Rh, and can change or remove the moments, and with them the order and any gap."]}, "run_times": {"this_property": ["r²SCAN single point with band energies, 7 runs (6 atoms, 676 k-points, spin-polarised): from 11 s (bands at 65 k-points) to 31 s (bands at 1,156 k-points) on 16 vCPUs (AMD EPYC), summing to 2.6 min.", "BoltzTraP2, band interpolation and Boltzmann transport, 4 runs (6 atoms, 10 bands): from 7 s (189 irreducible k-points) to 17 s (1,156 irreducible k-points) on 4 vCPUs (AMD EPYC), summing to 43 s.", "Together these used 44 vCPU-minutes."]}}